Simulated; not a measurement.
{"formula": "Zn2CoAsO6", "space_group": "C2/c", "property": "electric field gradients and quadrupole couplings", "method": {"name": "r²SCAN+U (U = 2.3 eV on Co)", "program": "dft", "known_error": "In our tests on 74 crystals, none a known magnet or with a U, 83 quadrupole couplings lay typically 10% from the measured ones, but small ones can be far off, and in four salts with nearly degenerate d orbitals Fe's Mössbauer splittings were mostly 1.6 to 3 times too large."}, "notes": ["The gradients are for atoms at rest. Vzz is the tensor's principal value of largest size. A coupling is the size of eQVzz/h, for the isotope's tabulated quadrupole moment Q (Stone, IAEA, INDC(NDS)-0833, 2021). A site's number counts its element's sites in the structure's order.", "The remaining notes are on the crystal's structure and ground state.", "In a compound of low-spin Fe, Co or Ni without moments, the gap in r²SCAN+U can be too wide as well as too narrow."], "values": {"sites": {"Zn": {"Vzz_1e21_V_per_m2": -2.8, "asymmetry": 0.23, "isotope": "67Zn", "quadrupole_coupling_size_MHz": 8.27, "highest_NQR_line_MHz": 2.45}, "Co": {"Vzz_1e21_V_per_m2": 3.5, "asymmetry": 0.31, "isotope": "59Co", "quadrupole_coupling_size_MHz": 35.5, "highest_NQR_line_MHz": 7.54}, "As": {"Vzz_1e21_V_per_m2": -3.72, "asymmetry": 0.53, "Vzz_axis": "towards a neighbouring O", "isotope": "75As", "quadrupole_coupling_size_MHz": 28.0, "highest_NQR_line_MHz": 14.6}, "O1": {"Vzz_1e21_V_per_m2": -11.6, "asymmetry": 0.67, "isotope": "17O", "quadrupole_coupling_size_MHz": 7.16, "highest_NQR_line_MHz": 2.0}, "O2": {"Vzz_1e21_V_per_m2": 2.09, "asymmetry": 0.43, "isotope": "17O", "quadrupole_coupling_size_MHz": 1.3, "highest_NQR_line_MHz": 0.376}, "O3": {"Vzz_1e21_V_per_m2": 12.4, "asymmetry": 0.71, "isotope": "17O", "quadrupole_coupling_size_MHz": 7.65, "highest_NQR_line_MHz": 2.12}}}, "structure": {"cell": {"a": 9.526, "b": 8.59, "c": 4.976, "beta": 97.61}, "sites": [["Zn", "8f", 0.1888, 0.0987, 0.2959], ["Co", "4e", 0, 0.4172, 0.25], ["As", "4e", 0, 0.7621, 0.25], ["O", "8f", 0.102, 0.2665, 0.0816], ["O", "8f", 0.1023, 0.4142, 0.6105], ["O", "8f", 0.1247, 0.1049, 0.6501]], "relaxed_in": "r²SCAN+U (U = 2.3 eV on Co)", "starting_structure": "a calculated one from the Alexandria database"}, "ground_state": {"method": "r²SCAN+U", "program": "dft", "energy_above_hull_meV_per_atom": 25, "magnetic_order": "none"}, "notes_on_the_results": {"notes": ["By Löwdin's projections, As's p orbital along the axis of Vzz holds 0.67 electrons, and the two across it 0.66 each on average. These counts move charge from anions to cations, so they compare only between sites with like neighbours, and to about 0.03 electron. In our tests an imbalance of under 0.2 electron followed the gradient poorly."]}, "run_times": {"this_property": ["r²SCAN+U single point with electric field gradients (20 atoms, 196 k-points): 9 s on 16 vCPUs (AMD EPYC).", "r²SCAN+U single point (20 atoms, 196 k-points): 29 s on 16 vCPUs (Intel Xeon).", "Together these used 10 vCPU-minutes."]}}